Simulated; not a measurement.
{"formula": "Rb2KThF8", "space_group": "I-4m2", "property": "a calculation that gave no result", "of": {"calculation": "a fit to the energies of spin orders", "settings": {"transition": "Curie"}}, "method": {"name": "a fit to the energies of spin orders, for the crystal as relaxed in r²SCAN", "program": "The DFT code for the ground state"}, "notes": ["The remaining notes are on the crystal's structure and ground state.", "By the formula's charges, its anions' p bands have holes, which r²SCAN tends to spread too far. A real crystal would probably trap those, on single anions or between two, and so have a wider gap.", "r²SCAN can choose the wrong magnetic order, or give one to a crystal that really has none."], "caution": "The crystal's structure or ground state is in some doubt; see the notes after the results.", "structure": {"cell": {"a": 6.288, "c": 11.934}, "sites": [["Rb", "2a", 0, 0, 0], ["Rb", "2c", 0, 0.5, 0.25], ["K", "2b", 0, 0, 0.5], ["Th", "2d", 0, 0.5, 0.75], ["F", "16j", 0.2113, 0.2797, 0.6387]], "relaxed_in": "r²SCAN", "starting_structure": "a calculated one from the Alexandria database"}, "ground_state": {"method": "r²SCAN", "program": "dft", "energy_above_hull_meV_per_atom": 74, "magnetic_order": "ferromagnetic", "kind_of_order_is_decided_in_this_method": false}, "notes_on_the_results": {"notes": ["The calculation in r²SCAN gave no ordering temperature. The couplings were to be fitted to the energies of collinear orders. 12 runs were made, in cells of up to 24 atoms, of which 8 are left out, for moments that changed their sizes or directions. The k-meshes have 108 to 200 points. That leaves too few to fix the couplings, so there are no values. Spins that turn over or change size with their order don't follow a Heisenberg model.", "The remaining notes are on the crystal's structure and ground state.", "The magnetic order is undecided, since a rougher run with opposed spins, which are slight within the atomic spheres, ended near or below parallel spins and wasn't followed up."]}, "run_times": {"this_calculation": ["r²SCAN single point, 12 runs (spin-polarised): from 24 s (12 atoms, 200 k-points) to 71 s (24 atoms, 108 k-points) on 16 vCPUs (Intel Xeon), summing to 8.3 min.", "r²SCAN single point (12 atoms, 200 k-points, spin-polarised): 35 s on 4 vCPUs (Intel Xeon).", "Together these used 2.3 vCPU-hours."]}}